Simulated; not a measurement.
{"formula": "Sr8AlRh3O16", "space_group": "I-42m", "property": "band gap", "method": {"name": "HSE06, without phonons or spin–orbit coupling", "program": "dft", "known_error": "In our tests HSE06 left no gap in two magnets that are measured to have one of about 1 eV or more."}, "notes": ["The calculation keeps the crystal's symmetry, so it could miss a gap that needs orbitals or charges to order, or atoms to pair.", "Spin–orbit coupling, which is left out, can open a gap in a partly filled 4d or 5d shell.", "An atomic sphere holds only a third to three quarters of a 4d or 5d ion's spin.", "The remaining notes are on the crystal's structure and ground state.", "Without a U, r²SCAN can turn an insulating oxide or halide with moments into a metal.", "r²SCAN can give a metal moments that are too large, or that the real one lacks, and can choose the wrong order."], "caution": "The crystal's structure or ground state is in some doubt; see the notes after the results.", "values": {"band_gap_eV": 0.0, "sizes_of_the_largest_moments_within_atomic_spheres_μB": {"Rh": 0.9, "O": 0.16}}, "structure": {"cell": {"a": 5.439, "c": 25.422}, "sites": [["Sr", "4e", 0, 0, 0.1731], ["Sr", "4e", 0, 0, 0.3247], ["Sr", "8h", 0, 0.5, 0.0706], ["Al", "2a", 0, 0, 0], ["Rh", "2b", 0, 0, 0.5], ["Rh", "4d", 0, 0.5, 0.25], ["O", "4e", 0, 0, 0.0757], ["O", "4e", 0, 0, 0.4212], ["O", "8h", 0, 0.5, 0.169], ["O", "8i", 0.2013, 0.2013, 0.2495], ["O", "8i", 0.2471, 0.2471, 0]], "relaxed_in": "r²SCAN", "starting_structure": "a guess, made by putting other elements into another crystal's structure, and relaxing or resizing it with learned potentials"}, "ground_state": {"method": "r²SCAN", "program": "dft", "energy_above_hull_meV_per_atom": 0, "band_gap_eV": 0.0, "magnetic_order": "antiferromagnetic", "kind_of_order_is_decided_in_this_method": false}, "notes_on_the_results": {"notes": ["The bands touch, cross or nearly do, so any gap is under 0.05 eV.", "The band edges aren't followed once the gap has closed, so how far the bands overlap or have crossed is unknown.", "The remaining notes are on the crystal's structure and ground state.", "The magnetic order is undecided, since the lowest states are too close to rank with confidence.", "In its magnetic order, a distortion strains the crystal by up to 0.3% and shifts atoms by up to 0.01 Å, which is averaged out in the structure that is given.", "The ground state leaves out spin–orbit coupling, which is strong on Rh, and can change or remove the moments, and with them the order and any gap."]}, "run_times": {"this_property": ["HSE06 single point with band energies (56 atoms, 9 k-points, bands at 10 k-points, spin-polarised): 4.8 min on 32 vCPUs (AMD EPYC).", "PBEsol+U single point, 3 runs (56 atoms, 9 k-points, spin-polarised): 3.1 to 3.9 min each on 4 vCPUs (AMD EPYC), summing to 10 min.", "PBEsol+U search for the lowest filling of the orbitals (56 atoms, 9 k-points, spin-polarised, light settings): 12 min on 16 vCPUs (AMD EPYC).", "PBEsol+U single point, 3 runs (56 atoms, 9 k-points, spin-polarised): 54 s to 1.8 min each on 4 vCPUs (AMD EPYC), summing to 3.9 min.", "HSE06 single point with band energies (56 atoms, 9 k-points, bands at 10 k-points, spin-polarised): 28 min on 32 vCPUs (AMD EPYC).", "Together these used 22 vCPU-hours."]}}